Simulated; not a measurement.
{"formula": "Na6Mg2(CO3)4(SO4)", "space_group": "Fd-3", "property": "lattice thermal conductivity", "of": {"temperature_K": 600}, "method": {"name": "the phonons' Boltzmann equation with three-phonon, four-phonon and isotope scattering, and wave-like tunnelling between branches, on forces from r²SCAN", "program": "The DFT code, phono3py 4.13 and FourPhonon 1.3, with our own scripts for the force constants", "known_error": "In our tests near 300 K, some in PBEsol, crystals that were too anharmonic for this method or had imaginary modes came out at 0.3 to 4 times the measured value."}, "notes": ["An element's sites are numbered in the order in which the structure lists them.", "Wavevectors q are in the reciprocal axes of the conventional cell.", "The remaining notes are on the crystal's structure and ground state.", "The gap in r²SCAN is typically 20 to 30% too narrow, by our tests."], "caution": "Some of these results are doubtful; see the notes after them.", "values": {"conductivity_W_per_m_K": null}, "structure": {"origin_choice": 2, "cell": {"a": 13.843}, "sites": [["Na", "48f", 0.4074, 0.125, 0.125], ["Mg", "16c", 0, 0, 0], ["C", "32e", 0.218, 0.218, 0.218], ["S", "8b", 0.625, 0.625, 0.625], ["O", "32e", 0.437, 0.437, 0.437], ["O", "96g", 0.0172, 0.1031, 0.2759]], "relaxed_in": "r²SCAN", "starting_structure": "a measured one from the Crystallography Open Database"}, "ground_state": {"method": "r²SCAN", "program": "dft", "energy_above_hull_meV_per_atom": 0, "magnetic_order": "none"}, "notes_on_the_results": {"notes": ["The conductivity isn't settled, since the calculation gives its phonons a mean width of 9.8% of their frequencies, which is too wide for the method, whose limit is 8%. That width may be the method's error, since the crystal has stiff bonds, with phonons up to 1563 cm⁻¹, and where such bonds swing, as in a molecular ion, this method can overstate four-phonon scattering. Without four-phonon scattering, whose calculated rates are unsure once they are so high, the mean width would be 4.7%. The fitted force constants give no imaginary phonon.", "The solution itself came to 1.11 W/(m K), as a mean over directions. That and the figures below may be far off, and count as no values. In our tests, crystals that were too anharmonic mostly came out at 0.4 to 0.9 times their measured conductivities, but CuI at 4 times. The force constants were fitted to the forces in 26 randomly displaced supercells, with Born charges found by perturbation theory with r²SCAN.", "The heat capacity is 3.07 MJ/(m³ K). In displacements as large as classical thermal motion's, the cubic forces are 20% of the harmonic ones. The strongest bonds set that figure, which says little of a loosely held atom. Over all the modes, most of which carry little heat, the phonons' widths are on average 9.8% of their frequencies, and would be 4.7% without four-phonon scattering. Four-phonon collisions make 19% of the scattering of those that carry the heat.", "Half of the heat is carried by phonons below 53 cm⁻¹, and nine tenths below 181, in a spectrum that reaches 1563 and whose widest gap runs from 1137 to 1432. Half is carried by free paths of over 7.2 nm, in modes that hold 0.23% of the heat capacity. Half is carried by phonons that are faster than 3.2 km/s, and half by those that live longer than 1.6 ps. These medians follow whichever modes still carry the heat, so more scattering can raise them.", "By frequency, in steps of 50 cm⁻¹ from zero, the shares of the heat are 31, 49, 6, 4, 2 and 1%, with 5% above 300. By branch, counted from the lowest at each wavevector, the first 6 carry 21, 29, 25, 1, 2 and 0%, and the other 168 together 22%.", "These are the 8 modes with the largest shares of the heat on this mesh of 125 wavevectors, each with its number of equivalent wavevectors, its frequency, speed and lifetime, and their joint share: branch 3 at q = (1/5, 1/5, 1/5), ×8, 54 cm⁻¹, 6.0 km/s, 2.2 ps, 15.5%; branch 1 at q = (1/5, 1/5, 1/5), ×8, 30 cm⁻¹, 3.3 km/s, 3.8 ps, 8.1%; branch 2 at q = (1/5, 1/5, 1/5), ×8, 30 cm⁻¹, 3.3 km/s, 3.8 ps, 8.1%; branch 3 at q = (2/5, 0, 0), ×6, 60 cm⁻¹, 5.8 km/s, 1.6 ps, 7.2%; branch 2 at q = (2/5, 0, 0), ×6, 35 cm⁻¹, 3.3 km/s, 4.8 ps, 7.0%; branch 2 at q = (2/5, 2/5, 0), ×12, 50 cm⁻¹, 3.3 km/s, 2.1 ps, 5.1%; branch 1 at q = (2/5, 0, 0), ×6, 35 cm⁻¹, 3.1 km/s, 3.7 ps, 4.9%; branch 2 at q = (3/5, 1/5, 1/5), ×24, 57 cm⁻¹, 3.1 km/s, 1.2 ps, 4.7%. The modes nearest Γ also stand for the longer waves that the mesh misses, so their shares, and those of the lowest frequencies, depend on the mesh. The four-phonon rates are sampled at random, so the lifetime and share of a mode that is scattered mostly that way can be far off.", "It would be 12% higher without four-phonon scattering, the same with one isotope of each element, and the same by relaxation times. Tunnelling between modes gives 66% of it, or 0.73 W/(m K), which is left out of the shares of the heat above. Our own correction for the longest sound waves, which phono3py's mesh samples poorly, gives 8% of the conductivity. In grains of 100 nm, whose walls scatter every phonon, it is 1.07 W/(m K), or 96% as much. That includes 0.73 W/(m K) of tunnelling, which was calculated again with the walls' scattering added to the modes' widths. Of the heat in those grains, tunnelling aside, half is carried below 53 cm⁻¹ and nine tenths below 195, and the lowest three branches carry 73%. Tunnelling isn't calculated again for the mean values without four-phonon scattering and with one isotope of each element, but is held at 0.73 W/(m K).", "By the fitted force constants, the lowest optical mode at Γ is 79 cm⁻¹, with 46% of its kinetic energy on Na and 39% on O (23% on O2 and 16% on O1); and the lowest mode of the waves that double the cell, at X, is 57 cm⁻¹, with 47% of its kinetic energy on Na and 39% on O (30% on O2). A mode can be low because its atoms are heavy, so these shares needn't show which atom is held most loosely.", "At 600 K its phonons are strongly damped. Heat then also shifts their frequencies, which is left out, and can change the value by a third or more. The widths and the four-phonon share may be too high, and the conductivity too low, since the crystal has stiff bonds, with phonons up to 1563 cm⁻¹, and where such bonds swing, as in a molecular ion, this method can overstate four-phonon scattering.", "A separate calculation of its harmonic spectrum, by frozen waves, found no imaginary mode at its own wavevectors.", "The remaining notes are on the crystal's structure and ground state.", "Learned potentials relaxed some other structures of this formula and put them higher, and DFT didn't calculate them, so one may still be lower."]}, "run_times": {"this_property": ["Drawing of randomly displaced supercells: 5 s on 4 vCPUs (Intel Xeon).", "r²SCAN single point, 30 runs: from 14 s (174 atoms, 2 k-points) to 46 s (232 atoms, 4 k-points) on 16 vCPUs (AMD EPYC), summing to 13 min.", "r²SCAN DFPT permittivity and Born charges with their ground state (58 atoms, 16 k-points, further k-points of its own for the field's response): 22 s on 16 vCPUs (AMD EPYC).", "phono3py and FourPhonon, phonon Boltzmann transport with three-phonon scattering and randomly sampled four-phonon processes, after a fit of force constants to given forces (58 atoms, 125 three-phonon q-points): 5.6 min on 16 vCPUs (Intel Xeon).", "Together these used 5.1 vCPU-hours."]}}